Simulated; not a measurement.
{"formula": "Sr2Cu3AgP4", "space_group": "P-4m2", "property": "plasma frequency and Fermi velocity", "method": {"name": "r²SCAN", "program": "The DFT code and BoltzTraP2 26.3.1", "known_error": "In our tests on 28 metals, its plasma frequencies missed the measured ones by 13% in the median and were mostly too high, most of all in the magnets Fe and FeSn, at 1.7 and 2.6 times the measured."}, "notes": ["BoltzTraP2 interpolated the bands from 1904 irreducible k-points. The sums over the Fermi surface are at 300 K, without spin–orbit coupling. The plasma frequency is Drude's, unscreened. All electrons are taken to have one mean free path λ, which isn't calculated. Correlations that make electrons heavier are left out."], "values": {"plasma_frequency_eV": 4.26, "rms_fermi_velocity_1e5_m_per_s": 5.68, "resistivity_times_mean_free_path_1e-16_ohm_m2": 17.0, "lowest_plasma_frequency_eV": 2.29, "highest_plasma_frequency_eV": 4.96, "resistivity_times_mean_free_path_along_best_axis_1e-16_ohm_m2": 12.7, "resistivity_times_mean_free_path_along_worst_axis_1e-16_ohm_m2": 52.4}, "structure": {"cell": {"a": 4.226, "c": 9.875}, "sites": [["Sr", "2g", 0, 0.5, 0.2555], ["Cu", "1a", 0, 0, 0], ["Cu", "2g", 0, 0.5, 0.6148], ["Ag", "1b", 0.5, 0.5, 0], ["P", "1c", 0.5, 0.5, 0.5], ["P", "1d", 0, 0, 0.5], ["P", "2g", 0, 0.5, 0.8559]], "relaxed_in": "r²SCAN", "starting_structure": "a calculated one from the Alexandria database"}, "ground_state": {"method": "r²SCAN", "program": "dft", "energy_above_hull_meV_per_atom": 81, "magnetic_order": "none"}, "notes_on_the_results": {"notes": ["The plasma frequency is 4.96 eV in the ab plane and 2.29 along c, with a root mean square of 4.26. On their own k-mesh, these sums have 0.38 states per eV and atom at the Fermi level.", "The resistivity times λ is 12.7 × 10⁻¹⁶ Ω m² in the ab plane and 52.4 along c, with a harmonic mean of 17.0."]}, "run_times": {"this_property": ["r²SCAN single point with band energies (10 atoms, 256 k-points, bands at 56 k-points): 23 s on 4 vCPUs (AMD EPYC).", "r²SCAN single point with band energies, 9 runs (10 atoms, 256 k-points): from 13 s (bands at 126 k-points) to 32 s (bands at 952 k-points) on 16 vCPUs (AMD EPYC), summing to 3.5 min.", "BoltzTraP2, band interpolation and Boltzmann transport, 5 runs (10 atoms, 6 bands): from 6 s (56 irreducible k-points) to 40 s (1,904 irreducible k-points) on 4 vCPUs (AMD EPYC), summing to 71 s.", "Together these used 63 vCPU-minutes."]}}